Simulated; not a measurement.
{"formula": "Sr4Cr3O10", "space_group": "I4/mmm", "property": "a calculation that gave no result", "of": {"calculation": "the phonons' Boltzmann equation", "settings": {"functional": "r2SCAN+U", "temperature": 300, "grain": 100}}, "method": {"name": "the phonons' Boltzmann equation, for the crystal as relaxed in r²SCAN+U (U = 1 eV on Cr)", "program": "dft"}, "notes": ["Those differ slightly, which adds to the error of any difference between the runs, and can by itself fail a check.", "The remaining notes are on the crystal's structure and ground state.", "r²SCAN+U can choose the wrong magnetic order, or give one to a crystal that really has none."], "structure": {"cell": {"a": 3.858, "c": 27.245}, "sites": [["Sr", "4e", 0, 0, 0.2998], ["Sr", "4e", 0, 0, 0.4324], ["Cr", "2a", 0, 0, 0], ["Cr", "4e", 0, 0, 0.1383], ["O", "4c", 0, 0.5, 0], ["O", "4e", 0, 0, 0.0685], ["O", "4e", 0, 0, 0.2074], ["O", "8g", 0, 0.5, 0.1374]], "relaxed_in": "r²SCAN+U (U = 1 eV on Cr)", "starting_structure": "a calculated one from the Open Quantum Materials Database"}, "ground_state": {"method": "r²SCAN+U", "program": "dft", "energy_above_hull_meV_per_atom": 20, "magnetic_order": "antiferromagnetic"}, "notes_on_the_results": {"notes": ["The conductivity isn't settled, since in 2 of the 17 pairs of displaced supercells the electrons settled with other magnetic moments than the crystal's at rest.", "The remaining notes are on the crystal's structure and ground state.", "In our tests on oxides of tetravalent or pentavalent Cr, so narrow a gap in r²SCAN with a U was typically a quarter of HSE06's. So it may be several times too narrow, though the only one that we could set against measurement was too wide."]}, "run_times": {"this_calculation": ["Drawing of randomly displaced supercells: 2 s on 4 vCPUs (AMD EPYC).", "r²SCAN+U single point, 30 runs (spin-polarised): from 7.2 min (102 atoms, 16 k-points) to 71 min (170 atoms, 16 k-points) on 16 vCPUs (AMD EPYC), summing to 10 h.", "r²SCAN+U single point, 5 runs (170 atoms, spin-polarised): from 17 min (2×2×2 k-mesh) to 35 min (3×3×3 k-mesh) on 32 vCPUs (AMD EPYC), summing to 2.0 h.", "r²SCAN+U single point, with its SCF unconverged, 4 runs (170 atoms, spin-polarised): from 2.9 h to 6.0 h (both of those: 20 k-points) on 32 vCPUs (AMD EPYC), summing to 18 h.", "r²SCAN+U single point, out of memory, 2 runs (170 atoms, spin-polarised): 16 s (3×3×3 k-mesh) and 20 s (20 k-points) on 32 vCPUs (AMD EPYC).", "r²SCAN+U single point (170 atoms, 2×2×2 k-mesh, spin-polarised): 35 min on 32 vCPUs (AMD EPYC).", "Together these used 815 vCPU-hours."]}}